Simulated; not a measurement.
{"formula": "C4H4Li2O6", "space_group": "Cc", "property": "relaxed structure and formation energy", "method": {"name": "r²SCAN+rVV10", "program": "dft", "known_error": "On molecular and organic crystals with hydrogen in our tests, none with a Hubbard U, it put 14 formation energies 0.1 eV per atom below their measured enthalpies, and made volumes 5% too small, on average. Its competing phases and elements may have used any of our builds. Put on one zero, their energies agreed within 0.13 meV per atom in nine of ten, but about one magnetic run in fifty ended in another state."}, "notes": ["A learned potential took the relaxation's first steps, and DFT finished it. No distortion of lower symmetry was looked for, except any that an order of spins or orbitals brings, so the crystal may be unstable against one.", "The hull is built from a list of measured and predicted phases of these elements, in the same method. Most of those were relaxed by a learned potential and then loosely by DFT, which in a few left the potential's cell as it was.", "The formation energy leaves out zero-point energy, which matters with so much hydrogen.", "An organic compound can lie far above the hull and still keep, since its bonds change only over high barriers.", "The groups are judged by their atoms' distances, and leave out bonds to metals.", "A label such as Li1 counts that element's sites, in the structure's order.", "The formation energy is relative to bcc Li, H₂ molecules, graphite and O₂ molecules.", "Another structure of this formula may hold other molecules, as an isomer does, and then isn't a form of the same compound.", "The gap in r²SCAN+rVV10 is typically 20 to 30% too narrow, by our tests."], "caution": "Some of these results are doubtful; see the notes after them.", "values": {"formation_energy_eV_per_atom": -1.177, "energy_above_hull_meV_per_atom": 128, "cohesive_energy_eV_per_atom": 4.96, "band_gap_eV": 4.92, "gap_is_direct": false, "least_direct_gap_eV": 4.98, "density_g_per_cm3": 1.88, "volume_Å3_per_atom": 8.95, "magnetic_order": "none", "covalent_groups_of_non_metals_per_formula_unit": {"C4H4O6": 1}, "dimensions_of_bonding": 3, "is_polar": true, "nearest_neighbours_Å": {"H–O": 1.0, "H–C": 1.1, "C–O": 1.26, "Li–O": 1.9}, "neighbours": {"Li1 and Li2": "4 O at 1.90 to 2.00 Å [LiO₄, with angles of 82 to 126°]", "H1 and H2": "1 O at 1.00 Å, facing 1 O at 1.58 to 1.63 Å (O–H···O 175°)", "H3 and H4": "1 C at 1.10 Å", "C1 and C4": "2 O at 1.26 Å (125° apart) and 1 C at 1.52 Å", "C2 and C3": "1 H at 1.10 Å, 1 O at 1.41 Å and 2 C at 1.52 to 1.55 Å", "O1 and O3": "1 C at 1.26 Å and 1 Li at 1.92 to 1.97 Å", "O2 and O6": "1 C at 1.26 Å and 2 Li at 1.95 to 2.00 Å", "O4 and O5": "1 H at 1.00 Å, 1 C at 1.41 Å and 1 Li at 1.90 to 1.93 Å"}, "shortest_distances_of_other_pairs_Å": {"Li–Li": 3.21}, "lowest_mixture_of_other_formulas": [{"formula": "LiHCO3", "space_group": "P-1", "share_of_atoms": 0.375, "formation_energy_eV_per_atom": -1.654, "structure_is_by_analogy": true}, {"formula": "H2O", "space_group": "R-3", "share_of_atoms": 0.281, "formation_energy_eV_per_atom": -1.067, "structure_is_from": "the Materials Project"}, {"formula": "Li2CO3", "space_group": "C2/c", "share_of_atoms": 0.188, "formation_energy_eV_per_atom": -2.05, "structure_is_from": "the Materials Project"}, {"formula": "C", "share_of_atoms": 0.156}], "energy_above_that_mixture_meV_per_atom": 128}, "measured": ["Measured at 120 K: a = 9.688 Å, b = 5.382 Å, c = 11.409 Å and β = 93.96° (Crystal Growth & Design, 2013; COD 4508050). The relaxed volume is 3.5% smaller. In the measured cell, the relaxed fractional coordinates put every atom but H within 0.14 Å of its measured place, and every H within 0.24 Å. A measured place of H is often rough, above all where it was found with X-rays, which hardly see H and put it too near the atom that it is bonded to.", "Measured: volume 9.27 Å³/atom (120 K, diffraction)."], "structure": {"cell": {"a": 9.644, "b": 5.346, "c": 11.136, "beta": 93.75}, "sites": [["Li", "4a", 0, 0.0352, 0], ["Li", "4a", 0.2178, 0.4008, 0.1416], ["H", "4a", 0.1855, 0.084, 0.7068], ["H", "4a", 0.2454, 0.278, 0.4254], ["H", "4a", 0.3162, 0.1074, 0.9201], ["H", "4a", 0.4119, 0.1742, 0.724], ["C", "4a", 0.0331, 0.4762, 0.4408], ["C", "4a", 0.379, 0.0145, 0.2484], ["C", "4a", 0.3874, 0.0341, 0.3875], ["C", "4a", 0.4773, 0.2034, 0.1978], ["O", "4a", 0.0771, 0.2564, 0.4284], ["O", "4a", 0.1003, 0.3506, 0.9946], ["O", "4a", 0.1056, 0.341, 0.7152], ["O", "4a", 0.2436, 0.0694, 0.2016], ["O", "4a", 0.3484, 0.2757, 0.4234], ["O", "4a", 0.4257, 0.392, 0.1439]], "relaxed_in": "r²SCAN+rVV10", "before_relaxation": {"source": "a measured one from the Crystallography Open Database", "space_group": "Cc", "cell": {"a": 9.688, "b": 5.382, "c": 11.409, "beta": 93.96}, "sites": [["Li", "4a", 0, 0.0177, 0], ["Li", "4a", 0.2154, 0.3937, 0.1415], ["H", "4a", 0.1905, 0.067, 0.7112], ["H", "4a", 0.2565, 0.292, 0.4262], ["H", "4a", 0.3231, 0.0657, 0.9215], ["H", "4a", 0.4037, 0.1532, 0.7328], ["C", "4a", 0.0337, 0.494, 0.4424], ["C", "4a", 0.379, 0.0174, 0.2529], ["C", "4a", 0.3882, 0.0496, 0.3883], ["C", "4a", 0.4757, 0.2002, 0.1975], ["O", "4a", 0.0777, 0.275, 0.4318], ["O", "4a", 0.0995, 0.3327, 0.9961], ["O", "4a", 0.1035, 0.3457, 0.7133], ["O", "4a", 0.2423, 0.0699, 0.2078], ["O", "4a", 0.3516, 0.2955, 0.418], ["O", "4a", 0.4232, 0.3825, 0.142]]}}, "notes_on_the_results": {"notes": ["Through its 4 O, each Li shares corners with 2 Li (Li–O–Li 111 to 114°). That count leaves out C.", "Another structure of this formula, a measured one (COD 4508049) in space group P2_1/c, lies 4 meV per atom below the crystal, which counts as a tie, and has nearly the same volume.", "The relaxed crystal is itself among the listed phases, and the Materials Project or the COD lists a sample in its space group.", "No moments survive from a start with parallel spins.", "The band gap is indirect, from a point near k = (1, 0.2, 0) to the zone-boundary point k = (0.5, 0.5, 0). The least direct gap lies at a point near k = (0.01, 0.61, −0.02). Here k is in the reciprocal axes of the conventional cell."]}, "run_times": {"relaxation_and_ground_state": ["The learned potential PET-MAD, first guess at the structure, which DFT may not use (32 atoms): 17 s on 4 vCPUs (Intel Xeon).", "r²SCAN+rVV10 single point, 2 runs (32 atoms): 12 s (30 k-points, spin-polarised) and 15 s (144 k-points) on 16 vCPUs (AMD EPYC).", "r²SCAN+rVV10 relaxation (32 atoms, 30 k-points, 9 steps): 26 s on 16 vCPUs (AMD EPYC).", "r²SCAN+rVV10 single point with band energies, 3 runs (32 atoms, 30 k-points): from 6 s (bands at 15 k-points) to 16 s (bands at 57 k-points) on 16 vCPUs (AMD EPYC), summing to 37 s.", "Together these used 25 vCPU-minutes."]}}